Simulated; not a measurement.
{"formula": "YNiSi3", "space_group": "Cmmm", "property": "Bader charges", "method": {"name": "r²SCAN, with Bader's analysis of the density", "program": "our DFT code", "known_error": "In our tests on over 100 crystals, our DFT code's and VASP's mean charges of an element differed by 0.01 e in the median, and by about 0.3 e at most, in perchlorates, where our DFT code's match a calculation with all the electrons."}, "notes": ["Sites are numbered by element in the order of the structure's list, and are given only where an element's atoms differ by 0.05 e or more.", "A Bader charge is not an oxidation state: in a salt it's usually smaller, and in an alloy it also counts how the atoms share the space.", "Our own script averages the atoms' charges, and gives any maximum of the density on a bond between two like atoms of a non-metal or metalloid to those atoms.", "Electrons between the atoms, as in an electride, count as an atom's unless the density has a maximum there."], "values": {"mean_charges_e": {"Y": 1.66, "Ni": -1.01, "Si": -0.22}, "charges_of_unlike_sites_e": {"Si1": 0.07, "Si2": 0.09, "Si3": -0.82}, "mean_basin_volumes_Å3": {"Y": 14.5, "Ni": 14.9, "Si": 17.3}}, "structure": {"cell": {"a": 3.928, "b": 20.924, "c": 3.954}, "sites": [["Y", "4i", 0, 0.1689, 0], ["Ni", "4j", 0, 0.3903, 0.5], ["Si", "4i", 0, 0.4438, 0], ["Si", "4j", 0, 0.0562, 0.5], ["Si", "4j", 0, 0.2824, 0.5]], "relaxed_in": "r²SCAN", "starting_structure": "a calculated one from the Materials Project"}, "ground_state": {"method": "r²SCAN", "program": "our DFT code", "energy_above_hull_meV_per_atom": 0, "magnetic_order": "none"}, "run_times": {"this_property": ["Our DFT code, r²SCAN single point with Bader charges (10 atoms, 560 k-points): 34 s on 4 vCPUs (AMD EPYC)."]}}